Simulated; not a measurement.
{"material": "amorphous Si₃₂Ge₁₃Te₅₅", "nominal_atomic_percent": {"Ge": 13.0, "Si": 32.0, "Te": 55.0}, "how_its_cells_were_made": "A learned potential (a NEP) cooled 6 melts of about 100 atoms (starting temperature 1200 K) at 0.7 K/ps, under 0.3 GPa, and another, PET-MAD, annealed them. VASP, in r²SCAN+rVV10 without spin, then relaxed each glass's atoms and volume at 0 K. The melts were cooled under a load, which was chosen to bring six trial glasses near their measured densities. So fast a quench leaves more disorder than a real glass has, and the composition may really crystallise or unmix.", "cell": "Number 6 of 6. One cell's values scatter about the glass's.", "atoms_in_the_cell": {"Ge": 13, "Si": 32, "Te": 55}, "structure": {"method": "A learned potential's quench, last relaxed in r²SCAN+rVV10 by our DFT code.", "cubic_cell_side_angstrom": 14.887, "positions_angstrom": {"Ge": [[14.47, 9.09, 7.69], [12.83, 7.54, 4.19], [12.56, 11.0, 11.1], [9.01, 6.67, 7.67], [14.66, 10.23, 9.83], [7.8, 3.19, 7.62], [4.44, 12.51, 2.3], [1.1, 12.15, 9.12], [14.74, 3.95, 0.19], [11.62, 12.45, 5.57], [4.28, 4.11, 1.49], [6.87, 10.2, 9.93], [1.56, 1.03, 7.31]], "Si": [[11.48, 6.51, 7.49], [5.34, 13.31, 12.89], [8.14, 14.11, 1.18], [6.77, 9.54, 12.32], [4.47, 4.65, 10.83], [10.52, 4.48, 10.6], [12.74, 1.82, 8.34], [5.86, 14.34, 1.65], [11.63, 2.01, 1.69], [11.73, 13.83, 14.57], [5.14, 6.67, 14.06], [6.53, 11.47, 13.76], [8.44, 12.07, 0.08], [13.22, 14.41, 8.33], [6.49, 5.92, 3.8], [10.96, 1.14, 14.49], [5.06, 2.61, 9.79], [6.25, 14.03, 10.81], [11.85, 2.56, 12.89], [13.63, 10.95, 0.07], [1.25, 12.5, 6.73], [4.36, 14.11, 9.48], [6.77, 9.11, 1.75], [14.57, 7.7, 1.31], [9.65, 14.33, 2.98], [3.28, 12.16, 10.02], [12.06, 8.77, 7.6], [2.13, 6.85, 9.75], [3.29, 13.39, 5.77], [3.05, 0.18, 4.09], [11.76, 13.69, 2.02], [7.08, 7.33, 0.23]], "Te": [[0.04, 6.34, 14.1], [10.19, 12.36, 13.2], [9.04, 13.21, 5.12], [3.03, 12.27, 12.51], [5.29, 14.02, 7.2], [4.8, 10.45, 0.58], [8.68, 8.16, 13.26], [11.02, 1.9, 10.49], [3.57, 6.69, 1.1], [4.57, 6.48, 9.08], [5.19, 3.12, 7.34], [14.1, 13.23, 13.95], [10.66, 4.79, 13.09], [1.16, 8.61, 11.28], [14.45, 14.35, 6.1], [8.22, 5.24, 9.78], [12.77, 9.3, 13.25], [6.36, 8.43, 4.12], [1.94, 2.74, 1.08], [2.08, 13.63, 2.21], [8.43, 1.08, 14.34], [3.08, 1.19, 10.4], [1.78, 2.19, 4.83], [2.02, 4.84, 11.32], [4.5, 8.47, 12.46], [0.89, 9.9, 0.88], [0.76, 6.77, 7.61], [7.87, 5.38, 1.68], [12.47, 4.33, 1.49], [11.52, 12.61, 8.29], [12.56, 11.4, 2.42], [5.38, 1.09, 3.48], [12.2, 5.23, 5.47], [4.42, 10.2, 8.94], [9.63, 1.98, 3.25], [8.3, 5.12, 5.55], [12.51, 5.59, 9.6], [4.81, 0.36, 14.42], [8.88, 10.44, 1.97], [12.09, 7.95, 1.71], [11.12, 9.62, 5.44], [14.34, 2.43, 12.96], [7.17, 1.52, 10.74], [4.39, 4.66, 4.21], [10.89, 9.28, 9.79], [14.85, 14.2, 10.22], [4.58, 11.5, 4.64], [8.07, 12.54, 9.84], [11.19, 2.39, 6.55], [0.01, 3.01, 8.36], [0.49, 6.93, 3.56], [5.76, 4.46, 13.0], [0.64, 10.34, 5.61], [7.65, 8.94, 7.66], [13.47, 0.58, 2.61]]}}, "density": {"method": "The volume that VASP's r²SCAN+rVV10 gave after the learned potential's quench.", "known_error": "It was about 4% under the measured density in 32 chalcogenide glasses and films.", "g_per_cm3": 4.46}, "thermal_conductivity": {"method": "Calculated by the harmonic theory of Allen and Feldman, in r²SCAN+rVV10 without spin, by our plane-wave PAW DFT code. That relaxed the cell's atoms again at its volume, to 0.003 eV/Å, and found its force constants by perturbation theory, at 300 eV and Γ. They were interpolated to 4×4×4 wavevectors. The long-ranged forces of the Born charges are left out in this cell, where the filled and empty levels at that k-point, which may be a defect's, lie within 0.5 eV, and the levels there are smeared by 0.05 eV. A mode's diffusivity sums its couplings to the others by the heat flux, and we gave that sum's delta function a Gaussian's standard deviation of 0.38 meV, which is four spacings of the lower half of the modes. The modes have Bose–Einstein statistics, and the structure is frozen at every temperature. Anharmonicity, the long free paths of sound waves, any electrons' heat and a film's interfaces are left out.", "known_error": "It usually reads low, and it failed its check on changes. For about 35 chalcogenide glasses and films at room temperature, it gave a median of about 0.75 of the measured value, and 0.6 to 1.15 for eight in ten. Most bulk selenides read about 0.7, as did Ge₂Sb₂Te₅, the best-measured film, while one laboratory's films and two Te-rich glasses mostly read high. It followed the changes among bulk Ge–Ga–Se glasses, but among like tellurides it did worse than assuming none. Other temperatures are unchecked, and many such glasses soften or crystallise below 600 K.", "at_300_k_w_per_m_k": 0.127, "along_x_y_and_z_at_300_k_w_per_m_k": [0.106, 0.145, 0.13], "by_temperature_w_per_m_k": {"100 K": 0.115, "150 K": 0.122, "200 K": 0.125, "250 K": 0.126, "300 K": 0.127, "400 K": 0.128, "500 K": 0.129, "600 K": 0.129}}, "run_times": ["r²SCAN+rVV10 relaxation, perturbation theory and Allen–Feldman sums in our DFT code (100 atoms): 914 s on 16 vCPUs (AMD EPYC)."]}